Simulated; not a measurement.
{"formula": "LiPd2Ge", "space_group": "Fm-3m", "property": "sound speeds, the Debye temperature, and rough estimates of the thermal conductivity", "method": {"name": "Christoffel's equation for sound, starting from the crystal as relaxed in vdW-DF-cx", "program": "VASP 6.6.1", "run_in": "vdW-DF-cx", "by_quantity": ["Debye temperature, longitudinal speed of sound, transverse speed of sound: vdW-DF-cx, from the elastic constants"], "in_general": "The elastic constants, from strained cells in the ground state's own method, give the speeds and the Debye temperature. Cahill's model gives the conductivity of a glass, and Slack's formula a rough one for the crystal, with no scattering calculated and the anharmonicity guessed from Poisson's ratio. In our test on 51 measured crystals, with r²SCAN's elastic constants, Slack's was typically off by a factor of 2.6, either way. The ground state's own program gives the stresses. Our own scripts fit the elastic constants to them, and apply the published formulas."}, "structure": {"cell": {"a": 6.006}, "sites": [["Li", "4a", 0, 0, 0], ["Pd", "8c", 0.25, 0.25, 0.25], ["Ge", "4b", 0.5, 0.5, 0.5]], "relaxed_in": "vdW-DF-cx", "starting_structure": "a calculated one from the Materials Project"}, "values": {"longitudinal_sound_speed_of_a_polycrystal_in_km/s": 4.5, "shear_sound_speed_of_a_polycrystal_in_km/s": 1.91, "Debye_mean_of_the_sound_speeds_in_km/s": 2.0, "highest_sound_speed_in_any_direction_in_km/s": 5.15, "lowest_sound_speed_in_any_direction_in_km/s": 0.94, "acoustic_impedance_of_a_polycrystal_in_MRayl": 40.3, "Debye_temperature_from_the_elastic_constants_in_K": 250, "least_lattice_thermal_conductivity_at_300_K_by_Cahill's_model_in_W/(m_K)": 0.75, "lattice_thermal_conductivity_at_300_K_by_Slack's_formula_in_W/(m_K)": null}, "notes_on_the_results": {"notes": ["Sound, from the elastic constants by VASP's vdW-DF-cx: in a polycrystal 4.50 km/s lengthwise and 1.91 in shear, from a bulk modulus of 138 GPa, a shear modulus of 32.7 GPa and a density of 8.97 g/cm³. Its acoustic impedance is 40.3 MRayl.", "The three waves' speeds in km/s are 4.07, 2.89 and 2.89 along a. Over all directions they range from 0.94 to 5.15.", "Debye temperature: 250 K, from a mean speed of 2.00 km/s, which is over the single crystal's directions and weights the slowest waves most.", "Cahill's model gives 0.75 W/(m K) at 300 K for the conductivity that its lattice would have as a glass, which is roughly the least that it could have.", "In vdW-DF-cx it is a metal, whose electrons carry and scatter heat, so Slack's estimate is left out."]}, "run_times": {"this_calculation": ["The learned potential PET-OMat, finite-difference Hessian to precondition DFT's relaxation, 2 runs (4 atoms): 8 to 9 s each on 4 vCPUs (Intel Xeon).", "VASP, vdW-DF-cx relaxation in a fixed cell for the elastic constants, 2 runs (4 atoms, 17×17×17 k-mesh): 3.5 min (1 step) and 5.0 min (2 steps) on 16 vCPUs.", "Together these used 2.3 vCPU-hours."]}}